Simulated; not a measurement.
{"formula": "Ba2Cu2ZrSe5", "space_group": "C2/m", "property": "relaxed structure and formation energy", "method": {"name": "r²SCAN+rVV10", "program": "dft", "known_error": "On compounds with a large volume per atom in our tests, it missed measured formation enthalpies by 0.06 eV per atom and volumes by 1.7% on average. Its competing phases and elements may have used any of our builds. Put on one zero, their energies agreed within 0.13 meV per atom in nine of ten, but about one magnetic run in fifty ended in another state."}, "notes": ["A learned potential took the relaxation's first steps, and DFT finished it. No distortion of lower symmetry was looked for, except any that an order of spins or orbitals brings, so the crystal may be unstable against one.", "The hull is built from a list of measured and predicted phases of these elements, in the same method. Most of those were relaxed by a learned potential and then loosely by DFT, which in a few left the potential's cell as it was.", "In our tests the cohesive energies of 22 transition metals missed by 0.4 eV per atom on average, and a compound carries its elements' errors in proportion.", "A label such as Se1 counts that element's sites, in the structure's order.", "The formation energy is relative to bcc Ba, fcc Cu, ω-Zr (lower in r²SCAN+rVV10 than its usual form) and trigonal Se.", "Our list of phases has no other structure of this formula, so none was compared.", "r²SCAN+rVV10 puts Cu's and Ag's filled d levels too high, so such a compound's gap is typically 0.6 to 1.1 eV too narrow, and can close."], "caution": "Some of these results are doubtful; see the notes after them.", "values": {"formation_energy_eV_per_atom": -1.534, "energy_above_hull_meV_per_atom": 0, "cohesive_energy_eV_per_atom": 4.75, "band_gap_eV": 0.13, "gap_is_direct": false, "least_direct_gap_eV": 0.3, "density_g_per_cm3": 5.98, "volume_Å3_per_atom": 24.66, "magnetic_order": "none", "dimensions_of_bonding": 3, "is_polar": false, "nearest_neighbours_Å": {"Cu–Se": 2.4, "Zr–Se": 2.71, "Ba–Se": 3.15}, "neighbours": {"Ba": "8 Se at 3.15 to 3.62 Å", "Cu": "4 Se (1 at 2.40, 2 at 2.42 and 1 at 2.44 Å) and 2 Zr at 3.21 Å [CuSe₄ tetrahedron, angles 105 to 116°]", "Zr": "6 Se (2 at 2.71 and 4 at 2.78 Å) and 4 Cu at 3.21 Å [ZrSe₆ octahedron, angles 85 to 95°]", "Se1": "2 Cu at 2.44 Å (180° apart) and 4 Ba at 3.15 Å", "Se2": "2 Cu at 2.42 Å (116° apart), 1 Zr at 2.71 Å and 3 Ba (2 at 3.25 and 1 at 3.62 Å)", "Se3": "1 Cu at 2.40 Å, 2 Zr at 2.78 Å and 3 Ba (1 at 3.35 and 2 at 3.49 Å)"}, "shortest_distances_of_other_pairs_Å": {"Ba–Cu": 3.8}, "lowest_mixture_of_other_formulas": [{"formula": "BaCu2ZrSe4", "space_group": "C2/m", "share_of_atoms": 0.6, "formation_energy_eV_per_atom": -1.294, "structure_is_from": "our own calculations"}, {"formula": "Ba4ZrSe6", "space_group": "R-3c", "share_of_atoms": 0.275, "formation_energy_eV_per_atom": -2.215, "structure_is_by_analogy": true}, {"formula": "BaCu2Se2", "space_group": "Pnma", "share_of_atoms": 0.125, "formation_energy_eV_per_atom": -1.062, "structure_is_from": "the Materials Project"}], "energy_above_that_mixture_meV_per_atom": -15}, "structure": {"cell": {"a": 14.056, "b": 4.104, "c": 9.487, "beta": 115.69}, "sites": [["Ba", "4i", 0.1762, 0, 0.7016], ["Cu", "4i", 0.4505, 0, 0.7167], ["Zr", "2a", 0, 0, 0], ["Se", "2d", 0, 0.5, 0.5], ["Se", "4i", 0.1459, 0, 0.3031], ["Se", "4i", 0.3852, 0, 0.0521]], "relaxed_in": "r²SCAN+rVV10", "before_relaxation": {"source": "a calculated one, made by putting other elements into a structure from the Materials Project or the Crystallography Open Database and relaxing it with the learned potential PET-OMat", "space_group": "C2/m", "cell": {"a": 14.18, "b": 4.149, "c": 9.601, "beta": 115.27}, "sites": [["Ba", "4i", 0.1745, 0, 0.7032], ["Cu", "4i", 0.4508, 0, 0.7192], ["Zr", "2a", 0, 0, 0], ["Se", "2d", 0, 0.5, 0.5], ["Se", "4i", 0.1453, 0, 0.2985], ["Se", "4i", 0.3859, 0, 0.0527]]}}, "notes_on_the_results": {"notes": ["With a gap as narrow as this crystal's, r²SCAN+rVV10 can put the wrong valley lowest, as it does in Ge.", "Through its 8 Se, Ba shares faces with 2 Ba, edges with 5 Ba, 5 Cu and 3 Zr, and corners with 2 Ba, 3 Cu and 3 Zr. Through its 4 Se, Cu shares edges with 5 Ba and 2 Zr, and corners with 3 Ba and 3 Cu (Cu–Se–Cu 116 to 180°). Through its 6 Se, Zr shares edges with 6 Ba, 4 Cu and 2 Zr, and corners with 6 Ba.", "The relaxed crystal is itself among the listed phases, one built by analogy with a form of Ba₂Cu₂USe₅.", "No moments survive from a start with parallel spins.", "The band gap is indirect, from Γ to the zone-boundary point k = (1, 0, 0). The least direct gap lies at Γ. Here k is in the reciprocal axes of the conventional cell."]}, "run_times": {"relaxation_and_ground_state": ["The learned potential PET-MAD, first guess at the structure, which DFT may not use (10 atoms): 10 s on 4 vCPUs (AMD EPYC).", "r²SCAN+rVV10 single point, 3 runs (10 atoms): from 9 s (54 k-points, light settings) to 17 s (36 k-points, spin-polarised) on 4 vCPUs (AMD EPYC), summing to 38 s.", "r²SCAN+rVV10 single point, 2 runs (10 atoms): 10 s (192 k-points) and 11 s (189 k-points) on 16 vCPUs (AMD EPYC).", "r²SCAN+rVV10 relaxation (10 atoms, 81 k-points, 5 steps): 9 s on 16 vCPUs (AMD EPYC).", "r²SCAN+rVV10 single point with band energies (10 atoms, 108 k-points, bands at 141 k-points): 16 s on 16 vCPUs (AMD EPYC).", "r²SCAN+rVV10 single point with band energies (10 atoms, 108 k-points, bands at 10 k-points): 15 s on 4 vCPUs (AMD EPYC).", "Together these used 16 vCPU-minutes."]}}